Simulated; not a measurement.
{"formula": "La3Pd8Ag", "space_group": "R3m", "property": "optical response and colour of a metal", "method": {"name": "r²SCAN", "program": "dft", "known_error": "In our tests on 21 metals, its reflectance near 633 nm missed the measured one by 4 percentage points in the median, but by 19 to 28 in copper, TiN and AuAl₂, and in an earlier test by 38 in VN."}, "notes": ["The spectrum is that of independent particles, without local fields or spin–orbit coupling. The free electrons' damping isn't calculated, but taken as 0.1 eV. The transitions between bands are smeared by 0.1 eV, and their lifetimes, which would smooth peaks and dips, are left out.", "A reflectance is a flat surface's at normal incidence, and the colour is that of its mirror reflection in daylight. They and ε are means over polarisations. The film is free-standing and has that mean ε, and the sunlight is AM1.5G. The sphere is far smaller than the wavelength, and a value for a range is a mean over photon energy.", "r²SCAN misplaces the f levels of La, so the transitions from or to them are unreliable.", "The lowest plasmon is taken as the first energy at which ε₁ rises through zero with an ε₂ under 2, or under 5 if that zero is sharp. The strongest peak of energy loss can lie far higher. Over 8 eV ε₁ often grazes zero, so the plasmon can be many eV wide, and another zero could have counted. Its energy hasn't been tested against measurement."], "values": {"unscreened_plasma_energy_of_free_electrons_eV": 2.06, "least_unscreened_plasma_energy_over_polarisations_eV": 1.79, "polarisation_of_plasmon_and_onset": "across c", "lowest_plasmon_eV": 9.67, "interband_onset_eV": null, "reflectance_percent": {"450 nm": 51, "550 nm": 51, "633 nm": 53, "650 nm": 54}, "permittivity_at_633_nm": {"ε1": 0.96, "ε2": 20}, "interband_ε2": {"0.5 eV": 59, "0.75 eV": 42, "1 eV": 37, "1.25 eV": 28, "1.5 eV": 29, "2 eV": 19, "3 eV": 15, "5 eV": 8.6}, "colour_CIELAB": {"L*": 77, "a*": 1, "b*": 0, "C*": 1}, "sunlight_absorbed_by_an_opaque_piece_percent": 45, "daylight_through_a_10_nm_film_percent": 23, "width_of_hyperbolic_range_eV": 0.0, "absorption_of_a_small_sphere_in_water_um2_per_um3": {"400 to 700 nm": 14, "700 to 1350 nm": 4.4}, "mean_interband_ε2_from_800_to_2500_nm": 38}, "structure": {"cell": {"a": 5.453, "c": 26.979}, "sites": [["La", "3a", 0, 0, 0], ["La", "3a", 0, 0, 0.1308], ["La", "3a", 0, 0, 0.5213], ["Pd", "3a", 0, 0, 0.3211], ["Pd", "3a", 0, 0, 0.8214], ["Pd", "9b", 0.1669, 0.8331, 0.4046], ["Pd", "9b", 0.1681, 0.8319, 0.9045], ["Ag", "3a", 0, 0, 0.6411]], "relaxed_in": "r²SCAN", "starting_structure": "a calculated one from the Alexandria database"}, "ground_state": {"method": "r²SCAN", "program": "dft", "energy_above_hull_meV_per_atom": 21, "magnetic_order": "none"}, "notes_on_the_results": {"notes": ["The free electrons' plasma energy is 2.06 eV (2.2 across c and 1.8 along c). The plasmon is given for light polarised across c, where the crystal conducts best. That polarisation's ε₁ first rises through zero at 0.24 eV, but with an ε₂ of 78 that is too damped to count as a plasmon. The lowest zero that is sharp, or has little loss, is the plasmon at 9.67 eV.", "For light polarised across c, the ε₂ of the transitions between bands is already over 1 at 0.3 eV, the lowest energy that is looked at, so no onset is given. A clear window, in which it stays under 1 just above the plasmon, is looked for only where the plasmon lies under 5 eV.", "At 633 nm, by axis, ε is 2.1 + 20i across c and −1.3 + 18i along c.", "The absorption of a small sphere of it in water has no strong, clear peak between 0.5 and 5 eV, but rises to 62 μm² per μm³ by 5 eV. The sphere's plasmon needs ε₁ near −3.5 and a small ε₂.", "From 1.69 eV to 2.01 eV, ε₁ is negative for one polarisation and positive for another, and that is the widest of several such stretches. But to count as hyperbolic it has to be larger in size than ε₂ in both, and no such range is 0.05 eV wide. Within that stretch it comes nearest at 1.93 eV, where ε is 1.9 + 21i across c and −1.9 + 19i along c."]}, "run_times": {"this_property": ["r²SCAN single point with independent-particle optics (12 atoms, 256 k-points, 242 bands, k·p interpolation between the k-points): 4.1 min on 4 vCPUs (AMD EPYC)."]}}